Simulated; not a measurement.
{"formula": "K3Na8Fe(NO3)2(SO4)6·6H2O", "space_group": "R-3", "property": "magnetic ordering temperature, exchange couplings and magnons", "method": {"name": "r²SCAN+U+rVV10 (U = 2.5 eV on Fe) fit to collinear orders' energies, with a classical Monte Carlo", "program": "The DFT code and UppASD 6.0.2", "known_error": "On oxides and fluorides with a U it was mostly too low, and came within a quarter of the measured ordering temperature for 7 of 9 in our first test but only 1 of 11 in a second, where it gave 0.1 to 2 times the measured one, and it was far too high for a ferromagnetic iodide."}, "notes": ["These values belong to the calculated collinear order, which may well not be the real one, and another order would have others.", "The couplings are from the energies of collinear orders, with the relaxed crystal held. 6 runs were made, in cells of up to 136 atoms. The k-meshes have 8 to 16 points.", "The remaining notes are on the crystal's structure and ground state.", "In our tests on oxides, the gap in r²SCAN with a U missed measured ones by 0.5 eV on average, and was about as often too wide as too narrow.", "r²SCAN+U+rVV10 can choose the wrong magnetic order, or give one to a crystal that really has none."], "caution": "Some of these results are doubtful; see the notes after them.", "structure": {"cell": {"a": 10.745, "c": 24.734}, "sites": [["K", "9d", 0.5, 0, 0.5], ["Na", "6c", 0, 0, 0.3728], ["Na", "18f", 0.0251, 0.5031, 0.7423], ["Fe", "3b", 0, 0, 0.5], ["N", "6c", 0, 0, 0.0723], ["H", "18f", 0.0293, 0.7938, 0.693], ["H", "18f", 0.0612, 0.229, 0.6939], ["S", "18f", 0.0104, 0.498, 0.1109], ["O", "18f", 0.0045, 0.3924, 0.9193], ["O", "18f", 0.0281, 0.7439, 0.2522], ["O", "18f", 0.0554, 0.5251, 0.8354], ["O", "18f", 0.0465, 0.1631, 0.4496], ["O", "18f", 0.0638, 0.1348, 0.9279], ["O", "18f", 0.093, 0.8728, 0.6691]], "relaxed_in": "r²SCAN+U+rVV10 (U = 2.5 eV on Fe)", "starting_structure": "a measured one from the Crystallography Open Database"}, "values": {"curie_temperature_K": null}, "ground_state": {"method": "r²SCAN+U+rVV10", "program": "dft", "energy_above_hull_meV_per_atom": 0, "magnetic_order": "ferromagnetic", "kind_of_order_is_decided_in_this_method": false}, "notes_on_the_results": {"notes": ["The fit is too poor for any of the figures below to be given as a value. Such a misfit comes from couplings of more than two spins, from orbitals that are filled differently in different orders, or from longer couplings than could be fitted.", "They are fitted to E = −Σ J e·e over pairs of unit vectors, so a positive J favours parallel spins. There is 1 coupling, out to 10.3 Å, which takes in those of longer bonds. The fit misses the energies by 0.00 meV per spin, where those energies span 0.01 meV per spin. The spins are Fe 5.0 μB, by the orders' net moments.", "No coupling reaches 0.01 meV, so its spins are as good as free, and there are no values.", "The remaining notes are on the crystal's structure and ground state.", "The magnetic order is undecided, since the lowest states are too close to rank with confidence. The spins lie 10.3 Å or more apart and hardly couple, so they would be paramagnetic at all but the lowest temperatures."]}, "run_times": {"this_property": ["r²SCAN+U+rVV10 single point, 6 runs (136 atoms, spin-polarised): from 33 s (16 k-points) to 84 s (12 k-points) on 16 vCPUs (AMD EPYC), summing to 5.4 min."]}}